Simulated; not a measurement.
{"formula": "Y3Zr3RuBi2", "space_group": "P-62m", "property": "magnetic ground state among collinear orders", "method": {"name": "r²SCAN+rVV10", "program": "dft", "known_error": "On metals with no moment on V to Ni or in an f shell in our tests, it told rightly whether a magnet has a net moment or is an antiferromagnet in 4 of 7, gave moments to 7 of 18 that have no magnetic order, and made weak magnets' moments several times too large. Its competing phases and elements may have used any of our builds. Put on one zero, their energies agreed within 0.13 meV per atom in nine of ten, but about one magnetic run in fifty ended in another state."}, "notes": ["The moments are spins alone, and a site's is that within a sphere whose radius is about 0.4 of its atom's shortest bond.", "The values with spin–orbit coupling rest on a further run, with no atom moved and the spins started along c. All the others leave it out."], "caution": "Some of these results are doubtful; see the notes after them.", "structure": {"cell": {"a": 8.043, "c": 4.077}, "sites": [["Y", "3f", 0.3978, 0, 0], ["Zr", "3g", 0.7735, 0, 0.5], ["Ru", "1a", 0, 0, 0], ["Bi", "2d", "1/3", "2/3", 0.5]], "relaxed_in": "r²SCAN+rVV10", "starting_structure": "a calculated one from the Open Quantum Materials Database"}, "values": {"magnetic_order": "ferromagnetic", "kind_of_order_is_decided_in_this_method": true, "net_moment_μB_per_formula_unit": 2.86, "magnetisation_T": 0.15, "site_moments_μB": {"Y": 0.14, "Zr": 0.27, "Ru": 0.29}, "spin_polarisation_at_fermi_level_percent": -10, "with_spin_orbit": {"sizes_of_spin_moments_μB": {"Zr": 0.25, "Ru": 0.28}, "net_spin_moment_μB_per_formula_unit": 2.72}, "without_it_on_the_same_k_points": {"sizes_of_spin_moments_μB": {"Zr": 0.26, "Ru": 0.29}, "net_spin_moment_μB_per_formula_unit": 2.81}, "list_of_orders": [{"order": "parallel spins", "energy_meV_per_magnetic_atom": 0}, {"order": "spins opposed in 2/3 of the Zr–Zr pairs at 5.54 Å", "energy_meV_per_magnetic_atom": 10.8}, {"order": "no moments", "energy_meV_per_magnetic_atom": 17.1}]}, "ground_state": {"method": "r²SCAN+rVV10", "program": "dft", "energy_above_hull_meV_per_atom": 97}, "notes_on_the_results": {"notes": ["By their coarse meshes of k-points, the list's energies can be several meV off.", "The polarisation is averaged over about 0.1 eV, and is negative since it favours the minority spin.", "DFT often gives a metal weak moments that the real one lacks, so this one's may not be real.", "This is the lowest state found from seven collinear starts. The list's distances and energies, per Zr or Ru atom, are from rougher runs with fewer k-points, on the structure relaxed from parallel spins. With the full k-points, and relaxed only where that promised a gain, the best other state lies 10.0 meV per Zr or Ru atom higher."]}}